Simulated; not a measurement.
{"formula": "RhPt6Zn", "space_group": "P4/mmm", "property": "relaxed structure and formation energy", "method": {"name": "r²SCAN", "program": "our DFT code", "known_error": "On alloys and other crystals with few anions or none in our tests, it missed measured formation enthalpies by 0.05 eV per atom and volumes by 1.5% on average. Its competing phases and elements may have used any of our builds. Put on one zero, their energies agreed within 0.13 meV per atom in nine of ten, but about one magnetic run in fifty ended in another state."}, "notes": ["A learned potential took the relaxation's first steps, and DFT finished it. No distortion of lower symmetry was looked for, except any that an order of spins or orbitals brings, so the crystal may be unstable against one.", "The values with spin–orbit coupling rest on a further run, with no atom moved and the spins started along c. All the others leave it out. In our tests on six compounds, our DFT code and VASP differed by 0.01 eV per atom on average in the coupling's effect on the formation energy.", "The hull is built from a list of measured and predicted phases of these elements, in the same method. Most of those were relaxed by a learned potential and then loosely by DFT, which in a few left the potential's cell as it was.", "In our tests the cohesive energies of 22 transition metals missed by 0.4 eV per atom on average, and a compound carries its elements' errors in proportion.", "The states at the Fermi level are averaged over about 0.1 eV.", "A label such as Pt1 counts that element's sites, in the structure's order.", "The formation energy is relative to fcc Rh, fcc Pt and hcp Zn.", "Our list of phases has no other structure of this formula, so none was compared.", "The magnetic orders were compared without spin–orbit coupling, which is strong on Rh, and can change which is lowest.", "r²SCAN can give a metal moments that are too large, or that the real one lacks, and can choose the wrong order."], "values": {"formation_energy_eV_per_atom": -0.186, "energy_above_hull_meV_per_atom": 21, "cohesive_energy_eV_per_atom": 5.31, "band_gap_eV": 0.0, "states_at_fermi_level_per_eV_per_atom": 1.12, "unenhanced_sommerfeld_coefficient_mJ_per_K2_per_mol_of_atoms": 2.64, "density_g_per_cm3": 18.65, "volume_Å3_per_atom": 14.9, "magnetic_order": "ferromagnetic", "kind_of_order_is_decided_in_this_method": true, "net_moment_μB_per_formula_unit": 2.19, "formation_energy_with_spin_orbit_eV_per_atom": -0.174, "band_gap_with_spin_orbit_eV": 0.0, "states_at_fermi_level_with_spin_orbit_per_eV_per_atom": 1.12, "dimensions_of_bonding": 3, "is_polar": false, "nearest_neighbours_Å": {"Pt–Pt": 2.76, "Pt–Zn": 2.76, "Rh–Pt": 2.76}, "neighbours": {"Rh": "12 Pt at 2.76 Å [cuboctahedron]", "Pt1": "8 Pt at 2.76 Å, 2 Rh at 2.76 Å and 2 Zn at 2.76 Å [cuboctahedron]", "Pt2": "8 Pt (6 at 2.76 and 2 at 2.77 Å), 2 Zn at 2.76 Å and 2 Rh at 2.76 Å [cuboctahedron]", "Zn": "12 Pt at 2.76 Å [cuboctahedron]"}, "shortest_distances_of_other_pairs_Å": {"Rh–Rh": 3.9, "Zn–Zn": 3.9, "Rh–Zn": 3.91}, "lowest_mixture_of_other_formulas": [{"formula": "Pt5Zn", "space_group": "Cmmm", "share_of_atoms": 0.75, "formation_energy_eV_per_atom": -0.267, "structure_is_from": "Alexandria"}, {"formula": "RhPt", "space_group": "I4_1/amd", "share_of_atoms": 0.25, "formation_energy_eV_per_atom": -0.029, "structure_is_from": "Alexandria"}], "energy_above_that_mixture_meV_per_atom": 21}, "structure": {"cell": {"a": 5.525, "c": 3.904}, "sites": [["Rh", "1a", 0, 0, 0], ["Pt", "2f", 0, 0.5, 0], ["Pt", "4k", 0.2505, 0.2505, 0.5], ["Zn", "1c", 0.5, 0.5, 0]], "relaxed_in": "r²SCAN", "before_relaxation": {"source": "a calculated one from the Alexandria database", "space_group": "P4/mmm", "cell": {"a": 5.588, "c": 3.918}, "sites": [["Rh", "1a", 0, 0, 0], ["Pt", "2f", 0, 0.5, 0], ["Pt", "4k", 0.2503, 0.2503, 0.5], ["Zn", "1c", 0.5, 0.5, 0]]}}, "run_times": {"relaxation_and_ground_state": ["The learned potential PET-MAD, first guess at the structure, which DFT may not use (8 atoms): 12 s on 4 vCPUs (AMD EPYC).", "Our DFT code, r²SCAN single point, 10 runs: from 9 s (8 atoms, 72 k-points, spin-polarised) to 54 s (16 atoms, 192 k-points, spin-polarised, light settings) on 4 vCPUs (Intel Xeon), summing to 4.3 min.", "Our DFT code, r²SCAN single point, 4 runs (spin-polarised): from 18 s (16 atoms, 192 k-points, light settings) to 37 s (32 atoms, 100 k-points, light settings) on 16 vCPUs (Intel Xeon), summing to 97 s.", "Our DFT code, r²SCAN relaxation, 2 runs (spin-polarised): 11 s (8 atoms, 300 k-points, 5 steps) and 16 s (16 atoms, 150 k-points, 4 steps) on 16 vCPUs (Intel Xeon).", "Our DFT code, r²SCAN single point with band energies (8 atoms, 784 k-points, bands at 194 k-points, spin-polarised): 22 s on 16 vCPUs (Intel Xeon).", "Our DFT code, r²SCAN single point with density of states (8 atoms, 250 k-points, 2,000-point k-mesh for the density of states, spin-polarised): 15 s on 16 vCPUs (Intel Xeon).", "Our DFT code, r²SCAN+SOC single point with density of states (8 atoms, 250 k-points, 2,000-point k-mesh for the density of states): 82 s on 16 vCPUs (Intel Xeon).", "Together these used 83 vCPU-minutes."]}}